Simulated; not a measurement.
{"formula": "AuCrGeS3", "space_group": "Cmcm", "property": "refractive index and optical absorption", "method": {"name": "r²SCAN by independent particles, moved to HSE06's gap, without excitons, local fields, phonons or spin–orbit coupling", "program": "dft", "known_error": "We have no test on magnets, and in our tests on 54 other crystals with direct gaps over 1.2 eV, it missed the refractive index measured below the gap by 3% on average."}, "notes": ["In a magnet one shift for all transitions is crude, and those within an ion's own shell, which colour many such crystals, are missing. If p, d or f levels of Au form a band edge, spin–orbit coupling mixes them, which can brighten a weak or forbidden transition, though not one that parity forbids, and can shrink the spread between polarisations.", "Spin–orbit coupling, which is left out, may change the gap and this spectrum.", "HSE06 can open a false gap in a magnetic chalcogenide, pnictide or intermetallic compound of V, Cr, Fe, Co or Ni that is really a metal, or make a real gap far too wide: in one of our tests three times the measured one.", "The onsets share the error of HSE06's gap. In our tests on 44 magnetic insulators of 3d metals, HSE06 missed the measured gap, mostly an edge of absorption, by 0.7 eV on average, and was usually too wide.", "The remaining notes are on the crystal's structure and ground state.", "r²SCAN can choose the wrong magnetic order, or give one to a crystal that really has none."], "caution": "The crystal's structure or ground state is in some doubt; see the notes after the results.", "structure": {"cell": {"a": 3.553, "b": 13.511, "c": 9.584}, "sites": [["Au", "4c", 0, 0.3308, 0.25], ["Cr", "4a", 0, 0, 0], ["Ge", "4c", 0, 0.6734, 0.25], ["S", "4c", 0, 0.0469, 0.25], ["S", "8f", 0, 0.3793, 0.0161]], "relaxed_in": "r²SCAN", "starting_structure": "a calculated one from the Open Quantum Materials Database"}, "values": {"refractive_index_at_long_wavelengths": 3.61, "electronic_permittivity": 13.0, "refractive_index_at_589_nm": 4.5, "refractive_index_at_589_nm_by_polarisation": {"along a": 4.43, "along b": 4.71, "along c": 4.36}, "birefringence_at_long_wavelengths": 0.251, "birefringence_at_589_nm": 0.349, "abbe_number": null, "onset_of_direct_absorption_at_1_per_μm_eV": 1.33, "onset_above_band_gap_eV": 0.58, "onset_of_direct_absorption_at_10_per_μm_eV": 1.56, "direct_absorption_at_589_nm_per_μm": 17, "efficiency_of_an_ideal_solar_cell_0.5_μm_thick_by_direct_absorption_percent": 15.1}, "ground_state": {"method": "r²SCAN", "program": "dft", "energy_above_hull_meV_per_atom": 96, "magnetic_order": "antiferromagnetic"}, "notes_on_the_results": {"notes": ["Every transition is moved up by 0.56 eV, which makes the least direct gap 1.17 eV, as in HSE06. The band gap in HSE06 is 0.75 eV, and without phonons nothing is absorbed between the two.", "The transition across r²SCAN's least direct gap is weak: its Kane energy 2|p|²/m is 0.08 eV, as a mean over polarisations (0.00 along a, 0.25 along b and 0.00 along c). The first transition at that point whose mean Kane energy is 1 eV or more lies 1.08 eV higher.", "Some polarisation reaches 1 per μm at 1.31 eV, and at 1.45 eV all of them do, a spread of 0.14 eV. By axis, it is first reached at 1.44 eV along a, 1.45 eV along b and 1.31 eV along c.", "Up to 8 eV, the mean ε₂, smoothed by 0.1 eV, has peaks of 13 at 2.4 eV, 14 at 3.4 eV and 14 at 4.8 eV.", "Light of 589 nm lies above the direct gap, so the index there is the real part of a complex one, which we haven't tested and which can change fast with the wavelength. The mean index doesn't rise from 656 nm to 486, where it is 4.21 and 3.89, so it has no Abbe number.", "Sunlight (AM1.5G) offers 57.9 mA/cm² above the band gap of 0.75 eV, of which a film 500 nm thick on a mirror, with no reflection at its front, absorbs 36.0 by direct transitions. With only the radiative loss of a perfect absorber with that gap, a film's efficiency would be 15.1%. With so indirect a gap a real film also absorbs with a phonon's help, as silicon does, and could be far more efficient.", "The remaining notes are on the crystal's structure and ground state.", "In rougher runs, whose k-points may differ, another magnetic order lies only 1.7 meV per Cr above the one that is given, and has a gap in r²SCAN that is about 0.5 eV wider.", "Calculated moments can open a gap as narrow as this crystal's in one that is really a metal, as r²SCAN's do in TaSe₂, though a real gap may also be wider."]}, "run_times": {"this_property": ["HSE06 single point with band energies (24 atoms, 24 k-points, bands at 7 k-points, spin-polarised): 2.4 min on 16 vCPUs (Intel Xeon).", "HSE06 single point with band energies (24 atoms, 24 k-points, bands at 7 k-points, spin-polarised): 83 s on 32 vCPUs (AMD EPYC).", "PBEsol+U single point, 2 runs (24 atoms, 6 k-points, spin-polarised): 11 to 14 s each on 4 vCPUs (AMD EPYC).", "PBEsol+U search for the lowest filling of the orbitals (24 atoms, 6 k-points, spin-polarised, light settings): 30 s on 4 vCPUs (AMD EPYC).", "r²SCAN single point with independent-particle optics (24 atoms, 96 k-points, 240 bands, k·p interpolation between the k-points, spin-polarised): 1.9 min on 16 vCPUs (AMD EPYC).", "r²SCAN single point with independent-particle optics (24 atoms, 96 k-points, 1 k-point for the optics, 54 empty bands, spin-polarised): 54 s on 16 vCPUs (AMD EPYC).", "Together these used 2.2 vCPU-hours."]}}